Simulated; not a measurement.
{"series": "Interstitial H, in a stack of amorphous Ta₂O₅ between TiN(001) electrodes with 5.2 more O per nm², by its depth", "what_changes": "its depth", "about": "These values are gathered from the members' own records, and the series may have further members that aren't given here. A pair of members is compared in the methods that have both. The methods disagree on it if two put it in opposite orders, each by more than any stated margin, and it's otherwise too close to tell if one is within that margin. Signs are counted likewise. A percentage is null where the mean size is within the margin. Agreement between methods doesn't show that they're right.", "quantities": [{"quantity": "the formation energy at the electrode's Fermi level, with atoms from their elements, in eV", "methods_and_checks": ["Plane-wave PAW DFT, with waves that fade out about a cutoff of 510 eV and end at 561, a shifted 2×2×1 k-mesh and 0.2 eV of Gaussian smearing, extrapolated to none. The meta-GGA r²SCAN relaxed all the atoms, and so did the screened hybrid HSE06 for a defect that was put over 3.5 Å into the oxide. The other values, with the meta-GGA LAK's and the GGA PBEsol's, are single points on r²SCAN's structures. Each functional's last run had a search for lower electronic states, and a free spin unless a note says otherwise. A hybrid gives the oxide the widest gap of these, and is the least suited to the metal. Against 10 measured barriers for electrons, in stacks with stoichiometric interfaces, HSE06 was 1.34 eV off on average (42% of their size), mostly too low. That failed our check, as it did no better between like cases than predicting no change. Against 8 measured barriers for electrons, in stacks with oxidised interfaces, HSE06 was 0.80 eV off on average (25% of their size), mostly too low. That failed our check, as it did no better between like cases than predicting no change. A defect's shift of the barrier had the measured sign in 9 of 9 cases in HSE06, as a median over sites, though 7 of those medians were under 0.1 eV. No formation energy or size of a shift was checked. The members also differ in their sites' own bonding. The cell is neutral, so any charge on the defect comes from the electrodes, whose Fermi level sets it. Every value is for this cell's 8.6 × 10¹³ defects per cm², with no correction to a lone defect. Inside the oxide that density favours smaller charges, lowers a positive defect's levels and raises a negative one's. No value has vibrations or temperature."], "members": [{"member": "3.3 Å inside the electrode from interface 1", "HSE06": 2.34, "LAK": 2.38, "r²SCAN": 2.32, "PBEsol": 2.08}, {"member": "2.4 Å from the electrode's outer plane at interface 1", "HSE06": -0.33, "LAK": -0.24, "r²SCAN": -0.31, "PBEsol": -0.56}, {"member": "10.4 Å from the electrode's outer plane at interface 2, in the amorphous Ta₂O₅", "note": "Its charge state is +1 in HSE06, LAK and r²SCAN. In HSE06 the bonding also changed over 5 Å from the defect (O200–Ta254), which is particular to this model, and the bands' shifts include that dipole.", "HSE06": -0.12, "LAK": 0.01, "r²SCAN": -0.11}], "agreement": {"margin": 0.05, "all methods": {"on_each_member's_sign": {"agree": 2, "disagree": 0, "too_close_to_tell": 1}, "on_each_pair's_order": {"agree": 3, "disagree": 0}}, "LAK against HSE06": {"on_each_member's_sign": {"agree": 2, "disagree": 0, "too_close_to_tell": 1}, "on_each_pair's_order": {"agree": 3, "disagree": 0}, "mean_difference": 0.0867, "mean_absolute_difference_as_percent_of_the_mean_size": 9.3, "mean_absolute_difference_in_changes_between_members_as_percent_of_their_mean_size": 3.4}, "r²SCAN against HSE06": {"on_each_member's_sign": {"agree": 3, "disagree": 0}, "on_each_pair's_order": {"agree": 3, "disagree": 0}, "mean_difference": 0.00333, "mean_absolute_difference_as_percent_of_the_mean_size": 1.8, "mean_absolute_difference_in_changes_between_members_as_percent_of_their_mean_size": 1.5}, "PBEsol against HSE06": {"on_each_member's_sign": {"agree": 2, "disagree": 0}, "on_each_pair's_order": {"agree": 1, "disagree": 0}, "mean_difference": -0.245, "mean_absolute_difference_as_percent_of_the_mean_size": 18.4, "mean_absolute_difference_in_changes_between_members_as_percent_of_their_mean_size": 1.1}}}, {"quantity": "the shift of the electron barrier at the nearer interface, in eV", "methods_and_checks": ["Plane-wave PAW DFT, with waves that fade out about a cutoff of 510 eV and end at 561, a shifted 2×2×1 k-mesh and 0.2 eV of Gaussian smearing, extrapolated to none. The meta-GGA r²SCAN relaxed all the atoms, and so did the screened hybrid HSE06 for a defect that was put over 3.5 Å into the oxide. The other values, with the meta-GGA LAK's and the GGA PBEsol's, are single points on r²SCAN's structures. Each functional's last run had a search for lower electronic states, and a free spin unless a note says otherwise. A hybrid gives the oxide the widest gap of these, and is the least suited to the metal. Against 10 measured barriers for electrons, in stacks with stoichiometric interfaces, HSE06 was 1.34 eV off on average (42% of their size), mostly too low. That failed our check, as it did no better between like cases than predicting no change. Against 8 measured barriers for electrons, in stacks with oxidised interfaces, HSE06 was 0.80 eV off on average (25% of their size), mostly too low. That failed our check, as it did no better between like cases than predicting no change. A defect's shift of the barrier had the measured sign in 9 of 9 cases in HSE06, as a median over sites, though 7 of those medians were under 0.1 eV. No formation energy or size of a shift was checked. The members also differ in their sites' own bonding. The cell is neutral, so any charge on the defect comes from the electrodes, whose Fermi level sets it. Every value is for this cell's 8.6 × 10¹³ defects per cm², with no correction to a lone defect. Inside the oxide that density favours smaller charges, lowers a positive defect's levels and raises a negative one's. No value has vibrations or temperature."], "members": [{"member": "3.3 Å inside the electrode from interface 1", "HSE06": 0.01, "LAK": 0.01, "r²SCAN": 0.01, "PBEsol": 0.0}, {"member": "2.4 Å from the electrode's outer plane at interface 1", "HSE06": -0.13, "LAK": -0.12, "r²SCAN": -0.11, "PBEsol": -0.09}], "agreement": {"margin": 0.02, "all methods": {"on_each_member's_sign": {"agree": 1, "disagree": 0, "too_close_to_tell": 1}, "on_each_pair's_order": {"agree": 1, "disagree": 0}}, "LAK against HSE06": {"on_each_member's_sign": {"agree": 1, "disagree": 0, "too_close_to_tell": 1}, "on_each_pair's_order": {"agree": 1, "disagree": 0}, "mean_difference": 0.005, "mean_absolute_difference_as_percent_of_the_mean_size": 7.1, "mean_absolute_difference_in_changes_between_members_as_percent_of_their_mean_size": 7.1}, "r²SCAN against HSE06": {"on_each_member's_sign": {"agree": 1, "disagree": 0, "too_close_to_tell": 1}, "on_each_pair's_order": {"agree": 1, "disagree": 0}, "mean_difference": 0.01, "mean_absolute_difference_as_percent_of_the_mean_size": 14.3, "mean_absolute_difference_in_changes_between_members_as_percent_of_their_mean_size": 14.3}, "PBEsol against HSE06": {"on_each_member's_sign": {"agree": 1, "disagree": 0, "too_close_to_tell": 1}, "on_each_pair's_order": {"agree": 1, "disagree": 0}, "mean_difference": 0.015, "mean_absolute_difference_as_percent_of_the_mean_size": 35.7, "mean_absolute_difference_in_changes_between_members_as_percent_of_their_mean_size": 35.7}}}]}